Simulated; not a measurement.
{"material": "amorphous Sn₀.₉Al₀.₁O₁.₉₅ on GaN", "family": "amorphous insulators on GaN and silicon carbide", "design": {"channel": "GaN", "host": "Sn", "guest": "Al", "share": 0.1, "nitrogen": 0}, "what": "band alignment of amorphous Sn₀.₉Al₀.₁O₁.₉₅ on GaN(0001)", "method": "The line-up is the mean of 10 stacks in r²SCAN, and the insulator's edges are the median of 6 vibrating cells in dielectric-dependent PBE0. All were quenched with the learned potential PET-MAD. The channel's edges are HSE06's, with spin–orbit coupling. The code is our DFT code, but for the channel's lattice and spin–orbit shift and the permittivity, which are VASP's. The interfaces are abrupt, with no interlayer. A stack has a gap if r²SCAN gives it over 0.3 eV at its one k-point. The others are averaged in, and the barriers are unsound if they are the majority. The optical permittivity is from r²SCAN in VASP.", "check_against_measurements": {"summary": "Barriers for holes were compared with 18 photoemission values from three groups, mostly of simple oxides on GaN. A change of insulator within one group's values was 0.63 eV off, against 1.03 eV for predicting no change, but among the metal oxides alone it was hardly better than predicting no change. Barriers for electrons failed the same check (1.6 eV off, no better than no change), and oxynitrides, the interface's own dipole and the other properties are unchecked.", "properties": {"barrier for holes": {"bar": "missed, with an error in a change of 0.63 eV, where 0.5 was allowed and predicting no change gives 1.03", "least_change_taken_as_resolved": "0.65 eV"}}, "failed": {"barrier for electrons": "an error in a change of 1.63 eV, against a bar of 0.50 and 1.60 for predicting no change"}}, "known_limit": "Against 12 measured cases on GaN and SiC, ten of this method's conduction edges were within about 0.8 eV, as often high as low. MgO's was about 3 eV too low, and that of an oxide of Al and Ti 1.5 eV too high. So a change in the barrier for electrons between insulators was no better than predicting none.", "caveats": ["By our own rule, a cell is partly crystallised if its cations' strongest Bragg peak is over half a perfect crystal's. Glassy ones have 0.15 to 0.4 of it, and some lie between.", "The hybrid's gaps of these glasses can miss those of real films by about 2 eV either way. Silica's is 9.9 eV against a measured 8.9 (Afanas'ev and Stesmans, 2000), and MgO's barriers on GaN are 2.3 eV for holes and 0.1 for electrons, against a measured 1.2 and 2.8 (Supardan and colleagues, 2019)."], "percent_of_stacks_with_a_gap": 100.0, "channel_gap_ev": 3.154, "values": {"electron_barrier_ev": -0.88, "hole_barrier_ev": 0.976, "insulator_gap_ev": 3.25, "density_g_cm3": 5.776, "optical_permittivity": 3.879}, "standard_errors_of_sampling": {"electron_barrier_ev": 0.106, "hole_barrier_ev": 0.12, "insulator_gap_ev": 0.098, "density_g_cm3": 0.081, "optical_permittivity": 0.063}, "partly_crystallised_but_counted_with_the_rest": {"stacks": "0 of 10", "cells_of_the_glass": "0 of 6"}, "definitions": "The barrier for holes is the channel's valence edge less the insulator's, and that for electrons is the insulator's conduction edge less the channel's. By our own rule, the glass's valence edge passes over one filled level for every 20 anions, which in oxides usually puts it 0.2 to 0.7 eV under the highest, and with nitrogen can put it further. Its conduction edge passes over up to as many empty levels that are spread over fewer than ten atoms.", "run_times": ["r²SCAN and HSE06 on the channel's crystal in our DFT code (4 atoms): 11 s on 16 vCPUs (Intel Xeon).", "melt, quench and vibrations of the glass with PET-MAD, 6 runs (112 atoms): 1,582 to 2,910 s each on 4 vCPUs (AMD EPYC, Intel Xeon).", "r²SCAN relaxation of the glass in our DFT code, 6 runs (112 atoms): 161 to 542 s each on 16 vCPUs (AMD EPYC).", "levels of the glass in our DFT code, once with HSE06 and twice with dielectric-dependent PBE0, 6 runs (112 atoms): 300 to 754 s each on 16 vCPUs (AMD EPYC, Intel Xeon).", "melt and quench of the insulator on the channel with PET-MAD, 10 runs (295 atoms): 721 to 1,666 s each on 16 vCPUs (AMD EPYC, Intel Xeon).", "r²SCAN relaxation of the stack in our DFT code, 10 runs (385 atoms): 382 to 827 s each on 16 vCPUs (AMD EPYC, Intel Xeon)."]}